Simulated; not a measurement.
{"formula": "ThMn2", "space_group": "P6_3/mmc", "property": "electric field gradients and quadrupole couplings", "method": {"name": "r²SCAN", "program": "dft", "known_error": "In our tests on 74 crystals, none a known magnet or with a U, 83 quadrupole couplings lay typically 10% from the measured ones, but small ones can be far off, and in four salts with nearly degenerate d orbitals Fe's Mössbauer splittings were mostly 1.6 to 3 times too large."}, "notes": ["The gradients are for atoms at rest. Vzz is the tensor's principal value of largest size. A coupling is the size of eQVzz/h, for the isotope's tabulated quadrupole moment Q (Stone, IAEA, INDC(NDS)-0833, 2021). A site's number counts its element's sites in the structure's order.", "Spin–orbit coupling is left out, which can move the gradients at and beside Th. In our tests it moved some heavy elements' by next to nothing, and Bi's in Bi₂Se₃ by over half.", "We haven't compared a gradient at Th with measurement, so the known error doesn't cover it.", "The remaining notes are on the crystal's structure and ground state.", "A non-collinear magnetic order, of which none was calculated, may be lower.", "r²SCAN can give a metal moments that are too large, or that the real one lacks, and can choose the wrong order.", "r²SCAN's large moments on Mn made several metals' volumes over 5% too large in our tests."], "caution": "Some of these results are doubtful; see the notes after them.", "structure": {"cell": {"a": 5.569, "c": 9.137}, "sites": [["Th", "4f", "1/3", "2/3", 0.0636], ["Mn", "2a", 0, 0, 0], ["Mn", "6h", 0.8334, 0.6668, 0.25]], "relaxed_in": "r²SCAN", "starting_structure": "a calculated one from the Materials Project"}, "values": {"sites": {"Th": {"Vzz_1e21_V_per_m2": -8.09, "asymmetry": 0.19, "isotope": "229Th", "quadrupole_coupling_size_MHz": 609, "highest_NQR_line_MHz": 181}, "Mn1": {"Vzz_1e21_V_per_m2": -2.21, "asymmetry": 0.36, "Vzz_axis": "at 39° to its shortest bond (to Mn)", "isotope": "55Mn", "quadrupole_coupling_size_MHz": 17.6, "highest_NQR_line_MHz": 5.16}, "Mn2": {"Vzz_1e21_V_per_m2": -1.59, "asymmetry": 0.73, "Vzz_axis": "at right angles to c", "isotope": "55Mn", "quadrupole_coupling_size_MHz": 12.7, "highest_NQR_line_MHz": 3.51}}}, "ground_state": {"method": "r²SCAN", "program": "dft", "energy_above_hull_meV_per_atom": 8, "magnetic_order": "ferrimagnetic"}, "notes_on_the_results": {"notes": ["By Löwdin's projections, Mn1's d orbitals hold 5.49 electrons, and dxy + dx²−y² − (dxz + dyz)/2 − dz² is −0.05, with z along the axis of Vzz; Mn2's d orbitals hold 5.50 electrons, and dxy + dx²−y² − (dxz + dyz)/2 − dz² is −0.01, with z along the axis of Vzz. These counts move charge from anions to cations, so they compare only between sites with like neighbours, and to about 0.03 electron. A positive imbalance makes Vzz more positive, but uneven p orbitals, which aren't counted, often outweigh it.", "At Th, a coarser mesh of k-points may change the gradient by up to a quarter, or by 0.04 × 10²¹ V/m² where it is small.", "The gradients are those of the magnetic state, whose order, uneven filling of the orbitals or slight distortion can give a site a gradient or an asymmetry that the structure's symmetry forbids. Where it makes a site's atoms differ, the largest is given. Vzz runs from −1.59 to −1.09 at Mn2. An NQR line leaves out the hyperfine field of that order, which would split it.", "The remaining notes are on the crystal's structure and ground state.", "In its magnetic order, a distortion strains the crystal by up to 0.6% and shifts atoms by up to 0.05 Å, which is averaged out in the structure that is given."]}, "run_times": {"this_property": ["r²SCAN single point with electric field gradients, 2 runs (12 atoms, spin-polarised): 37 s (360 k-points) and 58 s (864 k-points) on 16 vCPUs (AMD EPYC).", "r²SCAN single point (12 atoms, 360 k-points, spin-polarised): 41 s on 16 vCPUs (AMD EPYC).", "Together these used 36 vCPU-minutes."]}}